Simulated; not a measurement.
{"material": "amorphous SiO₂/largely crystalline HfO₂ with an oxide layer of 75% La and 25% Sn", "family": "dipole layers between amorphous silica and largely crystalline hafnia", "design": {"dopant": "Sn", "codopant": "La", "share": 75}, "added_cations_1e14_per_cm2": {"La": 5.44, "Sn": 1.81}, "method": "Learned potentials made this structure. NEP89 quenched the two films, and PET-MAD relaxed them, and then, with every mass set to 25 u, melted the middle of the stack at 5000 K, held it at 3200 K for 4.5 ps, cooled it to 1400 K in 9 ps and then to 100 K, and relaxed it. r²SCAN at 500 eV (PAW, Γ point, dipole correction) then relaxed it for up to 12 steps, towards 0.12 eV/Å. Atoms tagged 0 stayed where the potentials put them, and those tagged 2 moved as one body. The undoped stacks' and crystalline oxides' values were calculated beforehand in the DFT code, with the same PAW files. A threshold shift is the vacuum step of a blank, which is the same stack with a layer of HfO₂, less this stack's.", "check_against_measurements": "This method missed its check: for six elements, differences between mean shifts were 0.32 V off, where 0.25 was allowed and predicting no change gives 0.44. That supports a large change's direction, and not its size. The other quantities are unchecked. No measured shift was compared for Sn.", "limits": "There is no silicon channel, gate metal or fixed charge, and the layer was put at the interface by hand. The potentials have no explicit long-range electrostatics. PET-MAD's energies favour large dipoles more than r²SCAN's do, so it probably exaggerates differences between layers. The slab's free faces can set its gap. The melt's height is fixed by an assumed volume for each oxide, which the added thickness mostly repeats.", "note": "This is one small glass. Its step scatters from glass to glass by 0.6 to 1.2 V, depending on the layer, so only the mean of many is a prediction. A state's shares are as the DFT code divides it among the atoms, and another division would give other shares.", "zero_of_the_shifts": "The blank only adds HfO₂ to HfO₂, which should shift nothing, yet its vacuum step lies 0.26 ± 0.05 V from that of the stack with no layer, for an unknown cause. So the zero of these shifts is unsure by about that much, and those from the blank were mostly more negative than the measured ones.", "threshold_shift_of_all_cells_V": {"mean": -0.511, "standard_error": 0.065, "cells": 123, "mean_from_the_stack_with_no_layer": -0.237}, "r2SCAN": {"vacuum_step_hafnia_less_silica_eV": -0.86, "slab_gap_eV": 3.868, "highest_filled_state_shares": {"Si": 0.0, "O": 0.95, "Hf": 0.02, "La": 0.01, "Sn": 0.01}, "lowest_empty_state_shares": {"Si": 0.04, "O": 0.6, "Hf": 0.04, "La": 0.08, "Sn": 0.25}, "threshold_shift_V": -0.745, "largest_force_left_eV_per_angstrom": 0.57, "dopants": {"La": {"effective_coordination_number": 5.22, "oxygen_bond_angstrom": 2.416, "share_of_its_oxygens_on_Si": 0.54, "share_of_its_oxygens_on_Hf": 0.38}, "Sn": {"effective_coordination_number": 4.7, "oxygen_bond_angstrom": 2.005, "share_of_its_oxygens_on_Si": 0.33, "share_of_its_oxygens_on_Hf": 0.44}}, "Si_O_Si_bridges": 41, "oxygens_on_one_Si": 14, "O_O_bonds": 0}, "structure_from_the_learned_potentials": {"cell_angstrom": [10.5, 10.5, 30.0], "elements": "Si Si O O Si O O Si O Si Si Si O O O O Si Si O O O O Si O O O O O Si O Si O O O O O Si O Si O Si O O O O O O O O O Si O Si Si Si Si O Si O O O O O Si Si O O O O O O Si O Hf O Hf O O O O O O O O O Hf O Hf Hf O O O O O O Hf Hf O Hf Hf O O O O O O Hf Hf O Hf Hf Hf O O Hf O Hf O O Hf O Hf O O Hf Hf O Hf O O O O O O Hf O O O O Hf O Hf O O O La O O Sn O O La O La La O O O La Sn O O O La O", "tags": "011000010001101000101101010110100101011010111000000101110001111011010101222121111121211212211212111121122221112122212222222212112221112211221111111111111111111111111", "positions_angstrom": [[4.136, 7.156, 6.601], [6.831, 10.124, 12.0], [10.142, 1.414, 13.664], [8.192, 3.64, 8.92], [0.783, 10.255, 6.253], [3.46, 0.611, 9.285], [5.888, 6.121, 8.82], [4.193, 6.387, 11.817], [10.328, 5.417, 8.198], [1.398, 2.364, 6.747], [1.23, 7.497, 6.172], [7.16, 5.803, 12.359], [7.889, 9.197, 11.142], [1.045, 3.868, 6.323], [10.458, 2.477, 16.734], [9.166, 0.664, 9.118], [3.33, 0.616, 7.678], [4.938, 7.411, 9.217], [5.7, 6.499, 12.39], [4.761, 0.127, 7.139], [7.156, 5.148, 13.814], [8.42, 6.829, 12.166], [5.347, 4.935, 7.798], [3.525, 0.06, 11.787], [4.253, 4.158, 8.707], [5.983, 9.258, 13.026], [7.31, 9.97, 7.354], [1.224, 6.687, 10.269], [9.011, 8.045, 11.15], [4.71, 5.647, 6.482], [8.487, 3.786, 10.516], [0.608, 2.029, 8.128], [0.932, 1.259, 5.618], [0.419, 1.786, 10.733], [3.703, 7.352, 8.16], [3.947, 4.943, 11.225], [5.804, 9.42, 7.422], [8.457, 2.552, 11.588], [7.551, 4.195, 15.062], [8.168, 1.87, 6.973], [0.228, 0.967, 9.35], [9.794, 10.191, 6.85], [5.94, 0.455, 10.893], [3.774, 10.201, 15.997], [1.222, 3.622, 12.507], [0.265, 6.257, 5.729], [1.03, 7.616, 7.802], [5.348, 8.243, 6.354], [2.071, 10.156, 7.272], [5.714, 8.797, 8.926], [7.937, 3.423, 7.346], [10.037, 4.317, 10.7], [8.584, 0.428, 7.596], [4.35, 0.869, 10.707], [3.652, 3.781, 10.147], [0.848, 3.304, 10.997], [6.418, 3.913, 7.169], [10.377, 4.962, 6.636], [2.784, 7.264, 5.744], [4.232, 7.529, 10.644], [0.912, 10.063, 9.569], [7.35, 4.788, 11.113], [7.773, 0.583, 12.998], [0.256, 6.779, 8.967], [2.332, 0.116, 15.344], [10.326, 8.442, 12.038], [2.973, 2.084, 7.048], [9.38, 7.487, 9.655], [0.846, 8.879, 5.402], [2.054, 3.663, 9.974], [8.918, 4.305, 6.391], [8.687, 1.922, 13.077], [3.47, 0.326, 24.534], [10.09, 7.323, 23.07], [5.956, 2.074, 22.77], [9.008, 5.573, 20.299], [5.954, 5.573, 22.778], [4.219, 8.796, 18.612], [7.507, 2.075, 18.45], [0.635, 7.189, 14.717], [1.896, 7.36, 17.588], [7.252, 4.242, 20.091], [0.705, 9.072, 22.778], [9.763, 3.803, 21.026], [0.702, 5.574, 22.784], [3.495, 9.1, 20.489], [6.231, 5.897, 18.16], [2.177, 2.074, 24.162], [8.515, 2.265, 20.299], [8.718, 3.822, 24.539], [8.679, 2.079, 22.575], [9.908, 7.365, 20.982], [4.743, 0.25, 20.949], [3.432, 2.081, 22.578], [9.181, 4.312, 18.527], [10.09, 3.824, 23.067], [3.383, 1.803, 20.347], [3.905, 5.758, 19.076], [7.324, 4.044, 17.833], [0.576, 3.61, 18.552], [5.955, 9.073, 22.775], [7.367, 9.088, 18.577], [8.324, 0.312, 20.632], [3.43, 9.072, 22.582], [3.468, 3.823, 24.537], [8.676, 5.573, 22.582], [2.176, 5.572, 24.167], [4.291, 7.073, 17.562], [5.798, 7.977, 16.478], [8.446, 8.828, 20.336], [2.176, 9.072, 24.166], [7.7, 7.616, 17.247], [8.718, 0.326, 24.529], [8.717, 7.323, 24.54], [7.425, 9.072, 24.163], [9.169, 6.926, 18.534], [10.093, 0.324, 23.062], [6.277, 3.822, 24.588], [3.427, 5.573, 22.58], [7.427, 2.074, 24.159], [3.467, 7.323, 24.535], [4.843, 0.324, 23.064], [6.28, 0.325, 24.588], [1.027, 3.822, 24.594], [2.662, 5.346, 20.557], [7.425, 5.572, 24.165], [8.178, 5.196, 16.2], [5.759, 5.707, 20.241], [1.03, 0.324, 24.588], [1.027, 7.326, 24.598], [6.277, 7.324, 24.591], [10.202, 1.854, 19.319], [2.288, 0.17, 20.165], [2.092, 3.421, 20.034], [4.839, 3.823, 23.063], [8.679, 9.07, 22.58], [4.543, 4.104, 20.958], [10.148, 9.307, 19.254], [0.705, 2.075, 22.775], [4.84, 7.321, 23.064], [2.36, 1.693, 14.935], [0.633, 7.561, 19.132], [2.161, 9.593, 14.052], [2.158, 7.495, 20.462], [4.36, 2.49, 10.782], [4.373, 8.497, 14.361], [3.558, 6.563, 15.754], [8.418, 3.044, 14.249], [1.61, 6.038, 16.04], [0.788, 4.681, 14.715], [1.744, 4.481, 17.229], [0.722, 5.932, 12.674], [4.75, 7.315, 21.015], [9.612, 0.412, 17.63], [5.406, 0.215, 17.765], [6.544, 3.374, 16.038], [3.045, 6.921, 12.791], [7.395, 6.932, 20.538], [10.217, 9.247, 14.378], [0.705, 2.726, 14.891], [4.283, 1.806, 18.635], [8.738, 8.862, 16.156], [0.72, 5.512, 19.634], [2.05, 9.007, 11.07], [0.933, 10.331, 16.17]]}, "structure_after_r2SCAN": {"cell_angstrom": [10.5, 10.5, 30.0], "elements": "Si Si O O Si O O Si O Si Si Si O O O O Si Si O O O O Si O O O O O Si O Si O O O O O Si O Si O Si O O O O O O O O O Si O Si Si Si Si O Si O O O O O Si Si O O O O O O Si O Hf O Hf O O O O O O O O O Hf O Hf Hf O O O O O O Hf Hf O Hf Hf O O O O O O Hf Hf O Hf Hf Hf O O Hf O Hf O O Hf O Hf O O Hf Hf O Hf O O O O O O Hf O O O O Hf O Hf O O O La O O Sn O O La O La La O O O La Sn O O O La O", "tags": "011000010001101000101101010110100101011010111000000101110001111011010101222121111121211212211212111121122221112122212222222212112221112211221111111111111111111111111", "positions_angstrom": [[4.136, 7.156, 6.601], [6.824, 10.123, 11.781], [9.959, 1.691, 13.614], [8.192, 3.64, 8.92], [0.783, 10.255, 6.253], [3.46, 0.611, 9.285], [5.888, 6.121, 8.82], [4.13, 6.421, 11.829], [10.328, 5.417, 8.198], [1.398, 2.364, 6.747], [1.23, 7.497, 6.172], [7.116, 5.894, 12.253], [7.815, 9.235, 10.837], [1.045, 3.868, 6.323], [10.386, 2.765, 16.529], [9.166, 0.664, 9.118], [3.33, 0.616, 7.678], [4.938, 7.411, 9.217], [5.614, 6.453, 12.47], [4.761, 0.127, 7.139], [7.4, 5.143, 13.621], [8.323, 6.971, 12.038], [5.347, 4.935, 7.798], [3.652, 0.027, 11.79], [4.253, 4.158, 8.707], [5.972, 9.254, 12.788], [7.31, 9.97, 7.354], [1.216, 6.714, 10.261], [8.946, 8.121, 10.992], [4.71, 5.647, 6.482], [8.417, 3.87, 10.498], [0.608, 2.029, 8.128], [0.932, 1.259, 5.618], [0.332, 1.837, 10.749], [3.703, 7.352, 8.16], [3.86, 4.993, 11.215], [5.804, 9.42, 7.422], [8.265, 2.666, 11.577], [7.243, 4.157, 14.916], [8.168, 1.87, 6.973], [0.211, 1.006, 9.362], [9.794, 10.191, 6.85], [5.97, 0.575, 10.75], [3.59, 10.427, 15.758], [1.162, 3.661, 12.549], [0.265, 6.257, 5.729], [1.03, 7.616, 7.802], [5.348, 8.243, 6.354], [2.071, 10.156, 7.272], [5.714, 8.797, 8.926], [7.937, 3.423, 7.346], [9.975, 4.359, 10.75], [8.584, 0.428, 7.596], [4.359, 0.913, 10.676], [3.596, 3.822, 10.142], [0.79, 3.342, 11.035], [6.418, 3.913, 7.169], [10.377, 4.962, 6.636], [2.784, 7.264, 5.744], [4.256, 7.546, 10.647], [0.938, 10.129, 9.577], [7.286, 4.934, 10.965], [7.86, 0.462, 12.785], [0.256, 6.779, 8.967], [2.153, 0.345, 15.1], [10.235, 8.569, 11.878], [2.973, 2.084, 7.048], [9.361, 7.481, 9.556], [0.846, 8.879, 5.402], [1.992, 3.694, 9.998], [8.918, 4.305, 6.391], [8.465, 1.953, 13.019], [3.011, 0.651, 24.313], [9.631, 7.649, 22.85], [5.497, 2.4, 22.55], [8.6, 5.885, 20.086], [5.494, 5.899, 22.557], [3.952, 9.085, 18.395], [7.153, 2.335, 18.189], [0.379, 7.422, 14.476], [1.344, 7.78, 17.316], [6.837, 4.548, 19.874], [0.245, 9.398, 22.557], [9.363, 4.126, 20.83], [0.243, 5.9, 22.563], [3.133, 9.406, 20.233], [5.911, 6.241, 17.92], [1.718, 2.4, 23.942], [8.178, 2.607, 20.049], [8.259, 4.148, 24.318], [8.22, 2.405, 22.354], [9.483, 7.687, 20.767], [4.337, 0.565, 20.732], [2.973, 2.406, 22.358], [8.789, 4.53, 18.404], [9.63, 4.149, 22.846], [3.004, 2.134, 20.116], [3.564, 6.107, 18.856], [6.928, 4.309, 17.616], [0.233, 3.944, 18.318], [5.495, 9.398, 22.554], [7.008, 9.494, 18.378], [8.03, 0.658, 20.447], [2.971, 9.397, 22.361], [3.009, 4.149, 24.316], [8.217, 5.898, 22.361], [1.717, 5.898, 23.946], [4.122, 7.369, 17.354], [5.583, 8.267, 16.199], [8.065, 9.18, 20.156], [1.716, 9.398, 23.945], [7.416, 8.038, 17.083], [8.259, 0.652, 24.308], [8.258, 7.649, 24.32], [6.966, 9.398, 23.942], [8.78, 7.189, 18.3], [9.634, 0.65, 22.841], [5.818, 4.148, 24.367], [2.968, 5.898, 22.36], [6.968, 2.4, 23.938], [3.008, 7.648, 24.314], [4.383, 0.65, 22.843], [5.82, 0.651, 24.367], [0.568, 4.148, 24.373], [2.285, 5.682, 20.316], [6.966, 5.898, 23.944], [8.049, 4.995, 16.041], [5.377, 6.025, 20.044], [0.57, 0.65, 24.368], [0.568, 7.651, 24.377], [5.818, 7.65, 24.37], [9.878, 2.178, 19.105], [1.967, 0.485, 19.779], [1.719, 3.738, 19.802], [4.38, 4.149, 22.842], [8.22, 9.395, 22.359], [4.123, 4.438, 20.745], [9.746, 9.606, 19.051], [0.246, 2.401, 22.554], [4.38, 7.647, 22.844], [2.272, 1.924, 14.718], [0.234, 7.862, 18.926], [1.958, 9.826, 13.807], [1.776, 7.828, 20.215], [4.265, 2.523, 10.803], [4.256, 8.757, 14.153], [3.264, 6.913, 15.628], [7.732, 2.719, 14.262], [1.325, 6.374, 15.897], [0.587, 4.941, 14.613], [1.505, 4.873, 17.126], [0.594, 6.081, 12.566], [4.337, 7.629, 20.8], [9.441, 0.733, 17.398], [5.125, 0.614, 17.614], [5.957, 3.761, 15.852], [2.965, 7.03, 12.736], [6.988, 7.271, 20.292], [9.996, 9.489, 14.179], [0.657, 2.992, 14.676], [3.999, 2.219, 18.465], [8.51, 9.212, 15.982], [0.322, 5.832, 19.435], [2.046, 9.075, 11.094], [0.75, 10.606, 15.918]]}, "run_times": ["melt and quench of 2 cells with the learned potential PET-MAD, 64 runs (165 atoms): 2,073 to 5,273 s each on 4 vCPUs (AMD EPYC, Intel Xeon).", "r²SCAN relaxation, 128 runs (165 atoms): 131 to 2,076 s each on 16 vCPUs (AMD EPYC, Intel Xeon).", "HSE06 single point, 4 runs (165 atoms): 405 to 463 s each on 16 vCPUs (AMD EPYC)."]}